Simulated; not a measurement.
{"fragment": "CH2", "formula": "CH2", "face": "CoAl(110)", "about": "Part of a network of reactions for the thermal atomic layer deposition of CoAl on itself. The slab was cut from the crystal at rev-vdW-DF2's lattice (a = 2.839 Å), and is 6.2 Å thick, with its lowest 50% of atoms held and Al and Co outermost. It's the face that NiAl and RhAl have lowest in rev-vdW-DF2, and its surface energy is 5% above that of CoAl's own lowest, (210), at the middle of the film's range of chemical potentials. In rev-vdW-DF2's tests of this slab with Cl, CO and an adatom, a finer k-mesh than the energies' moved an energy of adsorption by up to 0.02 eV (0.8%), a wider cell (where the site was the same) by 0.006 eV (0.3%), and more held layers by 0.04 eV (1.9%), where the percentages are of those energies' mean size. The clean slab has no moment in rev-vdW-DF2, but r²SCAN+rVV10 has a magnetic state that is 41 meV an atom lower, which isn't used.", "method": "Plane-wave PAW DFT. rev-vdW-DF2 made the structures and vibrations, from starts that learned potentials proposed, and r²SCAN+rVV10, optB88-vdW and RPBE are single points on those structures. optB88-vdW is close kin to rev-vdW-DF2, so their agreement shows little, and RPBE has no dispersion, so it binds large fragments too weakly. A star marks what is adsorbed. Each fragment is alone in its cell on a clean face, where a film that grows is crowded and rough. Energies are electronic, with no zero-point energy unless they say so. The slab is Al32Co32, with its lowest 32 atoms held, in a cell of 0.91 nm² by 22.5 Å, with a dipole correction. Its k-mesh is 2×2 shifted for structures and 3×3 shifted for energies, which are extrapolated from a Gaussian smearing of 0.2 eV. Each energy had a search for lower electronic states. rev-vdW-DF2's also tested for a magnet, and the other methods have spin only where it found one. Free molecules and solids were relaxed in rev-vdW-DF2 too, in cells and meshes of their own, and each method has one cutoff for them and the slab. Atoms count as bonded within 1.22 times the sum of their covalent radii plus 0.1 Å, and hollows of different stacking aren't told apart. Wavenumbers are with the slab held still, so by the reduced mass the stretch of a bond to one of its atoms is too low, by up to about half where that atom is much the lighter.", "search": "The learned potential PET-MAD relaxed 32 starts, which were made by docking it at random sites. It then tried 16 changes to the lowest. Another learned potential relaxed 96 more starts. DFT relaxed 3 of the proposed structures.", "known_errors": ["Against 9 binding energies of H, O and small molecules on Ru, Rh and Ir, derived from measurements, the mean absolute error was 0.33 eV (29% of the mean size) in rev-vdW-DF2, 0.49 (43%) in r²SCAN+rVV10, 0.33 (29%) in optB88-vdW and 0.29 (25%) in RPBE. In rev-vdW-DF2, all of them were too strong. RPBE's error is mostly that of NH₃ and two alkanes, which it binds too weakly or not at all. In rev-vdW-DF2, 7 differences between them of over 0.2 eV (0.61 on average) were 25% off, and 100% had the right sign. So rev-vdW-DF2 missed our pass mark (0.2 eV and 25%, with differences under 50% off and 85% right in sign). Trends between faces are barely tested. No measured case had a halogen, a precursor or a large ligand, or was on Mo or a compound.", "A random 75 early fragments were searched again, about three times as hard and from another seed. In rev-vdW-DF2 that found a state over 0.1 eV lower (3% of a mean formation energy) in 6 of them, by at most 0.8 eV. The larger ones among them had had about 50 to 65 starts on PET-MAD, where later ones have 112."], "formation_energy_eV": {"reaction": "CH4(g) → CH2* + H2(g)", "rev-vdW-DF2": 0.79, "r²SCAN+rVV10": 0.69, "optB88-vdW": 0.9, "RPBE": 1.26, "range": "0.57 eV, 63% of their mean size (0.21 eV without RPBE)", "signs": "agree"}, "in_rev-vdW-DF2": {"bonded": "C to 2 Al and 2 Co; H to 1 Co", "bonds_to_the_slab_Å": {"C1–Co(s)": [1.85, 1.92], "C1–Al(s)": [2.4, 2.5], "H3–Co(s)": [1.61]}, "own_bonds_Å": {"C1–H2": 1.1, "C1–H3": 1.23}, "bader_charge_e": -0.78, "bader_charges_e": {"C1": -0.86, "H2": 0.08, "H3": 0.0}, "work_function_eV": {"clean": 5.0, "with_it": 4.65}, "d_band_centre_of_the_bonded_atoms_when_clean_eV": -0.72, "largest_move_of_a_slab_atom_Å": 0.14, "wavenumbers_cm-1": "73 381 411 566 686 697 1527 1896 2970", "poses_and_their_eV_above_it_on_the_structures_mesh": [["C to 1 Al and 2 Co", -0.03], ["C to 2 Al and 2 Co; H to 1 Co", 0.0]], "structure_Å": "C1 0.00 0.00 1.23; H2 0.16 0.30 2.27; H3 -0.63 -1.03 1.50; Al(s) -1.69 1.17 0.00; Al(s) 1.76 -1.26 -0.01; Co(s) 0.78 1.00 -0.13; Co(s) -0.75 -1.16 -0.10"}, "run_times": ["a search for a fragment's poses with the learned potential PET-MAD (67 atoms): 125 s on 16 vCPUs (AMD EPYC).", "relaxations with a learned potential, and not DFT (67 atoms): 11 s on one shared H100.", "rev-vdW-DF2 relaxation of a slab, 4 runs (64 to 67 atoms): 17 to 55 s each on 16 vCPUs (AMD EPYC).", "rev-vdW-DF2 single point on a slab, with a search for lower electronic states, 4 runs (64 to 67 atoms): 11 to 350 s each on 16 vCPUs (AMD EPYC).", "r²SCAN+rVV10 single point on a slab, with a search for lower electronic states, 2 runs (64 to 67 atoms): 62 to 131 s each on 16 vCPUs (AMD EPYC).", "optB88-vdW single point on a slab, with a search for lower electronic states, 2 runs (64 to 67 atoms): 23 to 25 s each on 16 vCPUs (AMD EPYC).", "RPBE single point on a slab, with a search for lower electronic states, 2 runs (64 to 67 atoms): 15 to 35 s each on 16 vCPUs (AMD EPYC).", "rev-vdW-DF2 force constants of an adsorbate by finite differences in the DFT code (67 atoms): 167 s on 16 vCPUs (AMD EPYC)."]}